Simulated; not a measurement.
{"material": "Two layers of WSe₂, parallel, at +1% biaxial strain", "series": ["Two layers of WSe₂, parallel: the biaxial strain changes"], "method": "Plane-wave PAW DFT in VASP, with static nuclei and a dipole correction, for a free-standing stack. It's relaxed in r²SCAN+rVV10 at 380 eV and 12×12 k-points, and again in each of rev-vdW-DF2, optB86b-vdW and LDA, on that method's own lattice. The lattice is the lone layer's, with the stated strain (positive is tensile). HSE06-D3(BJ) gives single points on the r²SCAN+rVV10 structures, at 350 eV and 9×9 k-points. Levels are generalised Kohn–Sham ones, on the mesh and the lines of symmetry, or for HSE06 on its mesh and at the main method's edges and valleys. Spin–orbit coupling is left out unless it's named, and starts with spin were tried in r²SCAN+rVV10. Each layer's type of structure is assumed, and it may never have been made in that form. The whole upper layer is shifted along the cell's long diagonal, and at each shift only its mean place in the plane is held. Each stacking keeps its symmetry, which in the hollows is threefold. Barriers and stresses are read from a Fourier series through those energies and slopes. Real bilayers switch by moving their walls, so the barrier gives no coercive field. The FFT grids are set by hand, so that compared runs share them, and VASP warns wherever one is under its accurate size.", "definitions": "In the eclipsed stacking the facing anions lie over each other, and the hollow ones are a third and two thirds of the cell's long diagonal from it. A stacking's letters are its planes' sites from the bottom, with capitals for the anions and a space between layers. Two layers are parallel if the sites run the same way from the first plane of each to its second. The binding energy is against the layers alone on the same lattice, per area of one interface, and a spacing is between the facing planes of atoms. The potential's step is the electrostatic potential in the vacuum above less that below, and so is positive where the dipole points up. An electron's vacuum level is that much higher below than above. The polarisation is the dipole per area, which is ε₀ times the step. The moved electrons are those that cross the middle of a gap as the layers are put together.", "known_errors": ["Against measurements, r²SCAN+rVV10's mean absolute error, as a share of their mean, is 16% for the steps of BN's and four dichalcogenides' parallel stacks of 2 to 6 layers (chiefly Wang et al., arXiv:2108.07659, and Cao et al., arXiv:2407.20303; 14 values, mostly too low; 18% in changes between like cases, with 13 of 16 the right way; mark met); 2.8% for a BN bilayer's steps up to 1.7 GPa (arXiv:2609.30491; 5 values, mostly too high; 13% in changes between like cases, with 10 of 10 the right way; mark met); 6% for the splittings at K between the layers of WSe₂ (2 values; 36% in changes between like cases, with 1 of 1 the right way; mark met); 7% for bilayers' shear modes (10 values, mostly too low; 29% in changes between like cases, with 4 of 4 the right way; mark met); 6% for their breathing modes (7 values, mostly too low; 48% in changes between like cases, with 5 of 5 the right way; mark met); 51% for a shear wall's width in WS₂ (Weston et al., arXiv:1911.12664, who don't define it; 1 value, too high; mark missed); 0.3% for hexagonal layers' lattice constants, against their bulk crystals' (11 values, mostly too high; 2.2% in changes between like cases, with 53 of 53 the right way; mark met); 1.6% for the distances between layers' middles, against their bulk crystals' (13 values, mostly too high; 3.4% in changes between like cases, with 67 of 67 the right way; mark met). The marks are our own, and were set beforehand.", "Barriers and binding energies weren't checked against measurements. In an early sample of these bilayers, the bridge's energy differs from the RPA's by 6% (40 cases, and 30% at worst) in r²SCAN+rVV10, and by 77% (40 cases, mostly above, and 124% at worst) in HSE06-D3(BJ). Neither the RPA nor HSE06-D3(BJ) has its own spacings, on which that energy depends steeply.", "The LDA has no long-range dispersion. Its binding energies in an early sample of bilayers differ from r²SCAN+rVV10's by 34% (144 cases, mostly below, and 50% at worst).", "In an early sample, Quantum ESPRESSO differs from VASP by 7% (47 cases, mostly below, and at worst −9.9 against +1.9 mV) in the step, and 11% (56 cases, mostly below, and 18% at worst) in the bridge's energy. Each such percentage is the sum of the differences' sizes over the sum of the values'. A later case can differ by more than the sample's worst.", "A Janus layer's own step differs between the codes through Quantum ESPRESSO's potentials, which were made for PBE. In one MoSSe layer its step is 11% under VASP's with PseudoDojo's and 5% over with SG15's, while harder potentials move VASP's by under 2%.", "Band edges and gaps weren't checked against measurements. These methods' gaps, HSE06's included, are usually under a free layer's quasiparticle gap."], "layers_from_the_bottom": [{"layer": "WSe₂", "structure": "trigonal prismatic (H)", "r²SCAN+rVV10": {"own_lattice_constant_A": 3.303, "strain_percent": 1.0, "size_of_its_own_step_V": 0.0}}], "symmetry": "The two hollow stackings are each other's mirror images, with the same energy and opposite dipoles. So only the first is listed, and the bridge and the eclipsed stacking have no vertical dipole.", "lattice_constant_A": {"r²SCAN+rVV10": 3.336, "rev-vdW-DF2": 3.332, "optB86b-vdW": 3.33, "LDA": 3.285}, "binding_energy_in_the_lower_hollow_meV_per_A2": {"r²SCAN+rVV10": 21.01, "LDA": 12.7}, "stackings": {"first hollow": {"sites": "AbA BcB", "spacing_A": {"r²SCAN+rVV10": 3.269, "rev-vdW-DF2": 3.168, "optB86b-vdW": 3.181, "LDA": 3.055}, "potential's_step_mV": {"r²SCAN+rVV10": -50.5, "rev-vdW-DF2": -57.3, "optB86b-vdW": -54.5, "LDA": -72.3, "HSE06-D3(BJ)": -47.4}, "upward_force_left_on_the_upper_layer_eV_per_A_per_cell": {"HSE06-D3(BJ)": -0.164}, "electrons_moved_up_1e12_per_cm2": {"r²SCAN+rVV10": [1.52]}, "rise_of_the_mean_potential_at_the_atoms_between_the_layers_mV": {"r²SCAN+rVV10": -49.4, "rev-vdW-DF2": -55.5, "rev-vdW-DF2 with spin–orbit coupling": -54.8, "optB86b-vdW": -53.0, "LDA": -69.7, "HSE06": -46.6}, "shear_mode_of_rigid_layers_per_cm": {"r²SCAN+rVV10": 14.0, "optB86b-vdW": 14.9, "LDA": 16.8}, "breathing_mode_of_rigid_layers_per_cm": {"r²SCAN+rVV10": 24.6, "rev-vdW-DF2": 25.6, "optB86b-vdW": 25.2, "LDA": 26.1}, "gap_eV": {"r²SCAN+rVV10": 1.314, "rev-vdW-DF2": 1.278, "rev-vdW-DF2 with spin–orbit coupling": 1.112, "optB86b-vdW": 1.304, "LDA": 1.244, "HSE06": 1.678}, "valence_and_conduction_edges_against_the_vacuum_above_eV": {"r²SCAN+rVV10": [-5.191, -3.877], "rev-vdW-DF2": [-5.197, -3.919], "rev-vdW-DF2 with spin–orbit coupling": [-5.121, -4.009], "optB86b-vdW": [-5.16, -3.856], "LDA": [-5.179, -3.935], "HSE06": [-5.373, -3.695]}, "their_places": {"r²SCAN+rVV10": ["Γ, with 46% and 54% on the layers from the bottom", "K, with 100% and 0% on the layers from the bottom"], "rev-vdW-DF2 with spin–orbit coupling": ["K, with 1% and 99% on the layers from the bottom", "0.56 of the way from Γ to K, with 61% and 39% on the layers from the bottom"], "HSE06": ["Γ, with 47% and 53% on the layers from the bottom", "K, with 100% and 0% on the layers from the bottom"]}, "splitting_of_the_top_two_filled_levels_at_K_meV": {"r²SCAN+rVV10": 57.0, "rev-vdW-DF2": 66.0, "rev-vdW-DF2 with spin–orbit coupling": 66.0, "optB86b-vdW": 62.0, "LDA": 84.0, "HSE06": 54.0}}, "bridge": {"sites": "midway between the hollows", "energy_over_the_first_hollow_meV_per_cell": {"r²SCAN+rVV10": 15.12, "LDA": 19.53, "HSE06-D3(BJ)": 30.34}, "spacing_A": {"r²SCAN+rVV10": 3.38, "LDA": 3.2}, "upward_force_left_on_the_upper_layer_eV_per_A_per_cell": {"HSE06-D3(BJ)": -0.154}}, "eclipsed": {"sites": "AbA AbA", "energy_over_the_first_hollow_meV_per_cell": {"r²SCAN+rVV10": 71.62, "LDA": 72.15, "HSE06-D3(BJ)": 143.33}, "spacing_A": {"r²SCAN+rVV10": 3.885, "rev-vdW-DF2": 3.795, "optB86b-vdW": 3.801, "LDA": 3.809}, "upward_force_left_on_the_upper_layer_eV_per_A_per_cell": {"HSE06-D3(BJ)": -0.125}}}, "sliding_between_the_hollows": {"change_in_the_step_from_the_first_to_the_second_mV": {"r²SCAN+rVV10": 101.0, "rev-vdW-DF2": 114.6, "optB86b-vdW": 109.0, "LDA": 144.5, "HSE06-D3(BJ)": 94.8}, "half_the_change_in_polarisation_pC_per_m": {"r²SCAN+rVV10": 0.447, "rev-vdW-DF2": 0.507, "optB86b-vdW": 0.483, "LDA": 0.64, "HSE06-D3(BJ)": 0.42}, "methods_agree_on_that_change's_sign": "yes", "barrier_from_the_lower_hollow_meV_per_cell": {"r²SCAN+rVV10": 15.12, "LDA": 19.53}, "barrier_from_the_lower_hollow_meV_per_A2": {"r²SCAN+rVV10": 1.568, "LDA": 2.09}, "largest_shear_stress_out_of_the_lower_hollow_MPa": {"r²SCAN+rVV10": 413.0, "LDA": 564.0}}, "lone_wall_between_opposite_domains": {"model": "These are worked out from each method's sliding curve and the layer's stiffness, by the continuum Frenkel–Kontorova model of two flat sheets that share the strain, and not from a cell with a wall in it. A shear wall runs along the slip, and a tensile one across it. The width is the slip over its steepest gradient.", "layer's_C11_and_C12_N_per_m": {"r²SCAN+rVV10": [123.1, 24.7], "rev-vdW-DF2": [115.8, 21.3], "optB86b-vdW": [116.6, 21.5], "LDA": [123.5, 22.0]}, "shear_wall's_energy_eV_per_nm": {"r²SCAN+rVV10": 0.893, "optB86b-vdW": 0.921, "LDA": 1.041}, "shear_wall's_width_nm": {"r²SCAN+rVV10": 4.26, "optB86b-vdW": 3.99, "LDA": 3.69}, "tensile_wall's_energy_eV_per_nm": {"r²SCAN+rVV10": 1.412, "optB86b-vdW": 1.442, "LDA": 1.624}, "tensile_wall's_width_nm": {"r²SCAN+rVV10": 6.74, "optB86b-vdW": 6.24, "LDA": 5.76}}, "r²SCAN+rVV10_along_the_long_diagonal": {"shift_from_the_eclipsed_stacking_A": [0.0, 0.963, 1.926, 2.408, 2.889], "energy_meV_per_cell": [71.62, 45.13, 0.0, 8.62, 15.12], "spacing_A": [3.885, 3.62, 3.269, 3.322, 3.38], "potential's_step_mV": [0.0, -8.5, -50.5, -32.9, 0.0]}, "r²SCAN+rVV10_structure_in_the_first_hollow": {"cell_A": [[2.8892, -1.6681, 0.0], [2.8892, 1.6681, 0.0], [0.0, 0.0, 24.0]], "fractional_positions": {"Se": "0.0000 0.0000 0.2939; 0.0000 0.0000 0.4319; 0.3333 0.3333 0.5681; 0.3333 0.3333 0.7061", "W": "0.3333 0.3333 0.3629; 0.6667 0.6667 0.6371"}}, "run_times": ["r²SCAN+rVV10 relaxation in VASP, 8 runs (3 to 6 atoms): 38 to 194 s each on 8 vCPUs (AMD EPYC).", "r²SCAN+rVV10 relaxation in VASP, 4 runs (6 atoms): 207 to 320 s each on 16 vCPUs (AMD EPYC).", "r²SCAN+rVV10 single point and bands in VASP (6 atoms): 102 s on 16 vCPUs (AMD EPYC).", "r²SCAN+rVV10 single points in VASP (6 atoms): 435 s on 8 vCPUs (AMD EPYC).", "rev-vdW-DF2 relaxation in VASP, 10 runs (3 to 6 atoms): 40 to 196 s each on 8 vCPUs (AMD EPYC, Intel Xeon).", "rev-vdW-DF2 single point and bands in VASP (6 atoms): 83 s on 8 vCPUs (Intel Xeon).", "rev-vdW-DF2 single point and bands with spin–orbit coupling in VASP (6 atoms): 286 s on 16 vCPUs (AMD EPYC).", "rev-vdW-DF2 single points in VASP (6 atoms): 186 s on 8 vCPUs (Intel Xeon).", "optB86b-vdW relaxation in VASP, 10 runs (3 to 6 atoms): 31 to 275 s each on 8 vCPUs (AMD EPYC, Intel Xeon).", "optB86b-vdW single point and bands in VASP (6 atoms): 81 s on 8 vCPUs (AMD EPYC).", "optB86b-vdW single points in VASP (6 atoms): 242 s on 8 vCPUs (AMD EPYC).", "LDA relaxation in VASP, 10 runs (3 to 6 atoms): 14 to 399 s each on 8 vCPUs (AMD EPYC, Intel Xeon).", "LDA single point and bands in VASP (6 atoms): 100 s on 8 vCPUs (AMD EPYC).", "LDA single points in VASP (6 atoms): 119 s on 8 vCPUs (Intel Xeon).", "HSE06-D3(BJ) single point in VASP, 3 runs (6 atoms): 435 to 1,012 s each on 32 vCPUs (AMD EPYC, Intel Xeon).", "r²SCAN+rVV10 single points with spin in VASP (6 atoms): 407 s on 8 vCPUs (Intel Xeon).", "r²SCAN+rVV10 single points of the layers, together and alone, in VASP (6 atoms): 169 s on 8 vCPUs (AMD EPYC)."]}